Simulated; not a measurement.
{"formula": "Ag4TeO5", "space_group": "I4/m", "property": "dielectric response", "method": {"name": "r²SCAN perturbation theory, at 0 K", "program": "dft", "known_error": "In our tests against measurements, in r²SCAN, electronic permittivities were typically 5% off (81 crystals)."}, "notes": ["The values leave out spin–orbit coupling.", "The remaining notes are on the crystal's structure and ground state.", "r²SCAN puts Cu's and Ag's filled d levels too high, so such a compound's gap is typically 0.8 to 1.5 eV too narrow, and can close."], "caution": "Some of these results are doubtful; see the notes after them.", "values": {"static_permittivity": null, "electronic_permittivity": null, "ionic_permittivity": null, "refractive_index": null, "principal_refractive_indices": null, "birefringence": null, "reflectance_below_the_gap": null, "electronic_polarisability_Å3_per_formula_unit": null, "static_permittivity_tensor": null, "electronic_permittivity_tensor": null, "born_charges_e": null, "infrared_active_frequencies_cm-1": null, "permittivity_that_each_adds": null, "other_optical_frequencies_cm-1": null, "highest_polar_longitudinal_frequency_cm-1": null}, "structure": {"cell": {"a": 8.395, "c": 3.902}, "sites": [["Ag", "8h", 0.1421, 0.3822, 0], ["Te", "2a", 0, 0, 0], ["O", "2b", 0, 0, 0.5], ["O", "8h", 0.0848, 0.7866, 0]], "relaxed_in": "r²SCAN", "starting_structure": "a calculated one from the Alexandria database"}, "ground_state": {"method": "r²SCAN", "program": "dft", "energy_above_hull_meV_per_atom": 18, "magnetic_order": "none"}, "notes_on_the_results": {"notes": ["The k-mesh may be coarse for the vibrations. It wasn't refined further, since a small error in their forces would change the static permittivity by under 4%.", "The numbers that follow are only as calculated, and are too unsure to count as results. In r²SCAN the least direct gap is only 0.28 eV, under our limit of 0.3 eV, below which the response to a field may not be converged.", "Electronic permittivity ε∞, with the ions held: 8.47 in the plane of a and b and 10.21 along c, with a mean of 9.05. Well below the gap and above the vibrations, the mean gives a refractive index of 3.008, and the birefringence is 0.284, with the higher index for a field along c. The least direct gap is only 0.28 eV in r²SCAN, whose gaps are usually too narrow, so the electronic permittivity and the figures that grow with it may be too large. In our tests r²SCAN's ε∞ was 7% above measurement in GaAs, but 29% in Cu₂O, whose band edge has d states.", "Born charges in e, as means over directions: Ag +1.43 (principal values +0.98, +1.53 and +1.77), Te +5.86, O1 −2.56 (principal values −5.04, −1.32 and −1.32), O2 −2.25 (principal values −2.92, −1.99 and −1.85).", "Static permittivity, with the ions free and the cell held: 17.8 in the plane of a and b and 20.4 along c, with a mean of 18.7. Of the 9.62 that the ions add to the mean permittivity, 2.84 comes from the vibration at 136 cm⁻¹ (kinetic energy 46% Ag, 30% O and 24% Te), 2.46 from that at 295 cm⁻¹ (80% O and 18% Te) and 1.61 from that at 339 cm⁻¹ (72% O and 27% Te). The lowest vibration that adds 0.1 or more is at 86 cm⁻¹ (82% Ag and 11% Te), and adds 0.91. The polar vibrations' mean frequency, weighted by what each adds and taken over inverse squares, is 153 cm⁻¹.", "Optical vibrations at Γ, without the longitudinal shift, run from 78 to 684 cm⁻¹, and number 27. The lowest optical vibration's kinetic energy is 95% Ag, and the highest one's 97% O. With the field that a long polar wave brings, the highest frequency in any direction is 713 cm⁻¹.", "The remaining notes are on the crystal's structure and ground state.", "The crystal's relaxation began in space group I4 with 10 atoms in the primitive cell, and ended within 0.03 Å of the higher symmetry of space group I4/m.", "Another structure of this formula, one from the Materials Project in space group C2/c, lies 8 meV per atom below the crystal."]}, "run_times": {"this_property": ["r²SCAN DFPT Γ-point phonons, permittivity and Born charges with their ground state (10 atoms, 320 k-points, further k-points of its own for the field's response): 1.7 min on 16 vCPUs (Intel Xeon)."]}}